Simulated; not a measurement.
{"formula": "C6H14N4O2", "space_group": "C2/c", "property": "electric field gradients and quadrupole couplings", "method": {"name": "r²SCAN+rVV10", "program": "dft", "known_error": "In our tests on 74 crystals, 83 quadrupole couplings of various elements lay typically 10% from the measured ones, and within 25% four times in five, though small ones can be far off."}, "notes": ["The gradients are for atoms at rest. Vzz is the tensor's principal value of largest size. A coupling is the size of eQVzz/h, for the isotope's tabulated quadrupole moment Q (Stone, IAEA, INDC(NDS)-0833, 2021). A site's number counts its element's sites in the structure's order.", "Our tests had no ²H, and no ¹⁴N in a molecule. Where water or a CH₃, NH₃ or NH₄ group turns, a measured coupling is an average, and can be far smaller.", "The remaining notes are on the crystal's structure and ground state.", "In a crystal of molecules, the gap in r²SCAN+rVV10 was typically 35 to 45% narrower than by G₀W₀ in our tests."], "caution": "Some of these results are doubtful; see the notes after them.", "values": {"sites": {"C1": {"Vzz_1e21_V_per_m2": -0.58, "asymmetry": 0.58}, "C2": {"Vzz_1e21_V_per_m2": 2.96, "asymmetry": 0.2}, "C3": {"Vzz_1e21_V_per_m2": 2.7, "asymmetry": 0.1}, "H1": {"Vzz_1e21_V_per_m2": 2.68, "asymmetry": 0.06, "isotope": "2H", "quadrupole_coupling_size_MHz": 0.185, "highest_NQR_line_MHz": 0.142}, "H2": {"Vzz_1e21_V_per_m2": 2.68, "asymmetry": 0.03, "isotope": "2H", "quadrupole_coupling_size_MHz": 0.185, "highest_NQR_line_MHz": 0.14}, "H3": {"Vzz_1e21_V_per_m2": 2.68, "asymmetry": 0.03, "isotope": "2H", "quadrupole_coupling_size_MHz": 0.185, "highest_NQR_line_MHz": 0.14}, "H4": {"Vzz_1e21_V_per_m2": 3.48, "asymmetry": 0.21, "isotope": "2H", "quadrupole_coupling_size_MHz": 0.24, "highest_NQR_line_MHz": 0.193}, "H5": {"Vzz_1e21_V_per_m2": 2.67, "asymmetry": 0.06, "isotope": "2H", "quadrupole_coupling_size_MHz": 0.184, "highest_NQR_line_MHz": 0.141}, "H6": {"Vzz_1e21_V_per_m2": 3.26, "asymmetry": 0.19, "isotope": "2H", "quadrupole_coupling_size_MHz": 0.226, "highest_NQR_line_MHz": 0.18}, "H7": {"Vzz_1e21_V_per_m2": 3.07, "asymmetry": 0.21, "isotope": "2H", "quadrupole_coupling_size_MHz": 0.212, "highest_NQR_line_MHz": 0.17}, "O": {"Vzz_1e21_V_per_m2": 12.0, "asymmetry": 0.99, "isotope": "17O", "quadrupole_coupling_size_MHz": 7.45, "highest_NQR_line_MHz": 1.97}, "N1": {"Vzz_1e21_V_per_m2": -9.48, "asymmetry": 0.15, "Vzz_axis": "at 89° to the line to its nearest atom, an H", "isotope": "14N", "quadrupole_coupling_size_MHz": 4.69, "highest_NQR_line_MHz": 3.69}, "N2": {"Vzz_1e21_V_per_m2": -7.75, "asymmetry": 0.35, "Vzz_axis": "at 85° to the line to its nearest atom, an H", "isotope": "14N", "quadrupole_coupling_size_MHz": 3.83, "highest_NQR_line_MHz": 3.21}}}, "structure": {"cell": {"a": 12.161, "b": 7.361, "c": 9.122, "beta": 103.33}, "sites": [["C", "8f", 0.0206, 0.0781, 0.0538], ["C", "8f", 0.0796, 0.2227, 0.9814], ["C", "8f", 0.1624, 0.476, 0.5446], ["H", "8f", 0.022, 0.2752, 0.88], ["H", "8f", 0.0511, 0.1398, 0.4106], ["H", "8f", 0.0791, 0.0262, 0.1552], ["H", "8f", 0.1086, 0.361, 0.1937], ["H", "8f", 0.1522, 0.1627, 0.9467], ["H", "8f", 0.1938, 0.3779, 0.7594], ["H", "8f", 0.2384, 0.2379, 0.6259], ["O", "8f", 0.1732, 0.455, 0.4118], ["N", "8f", 0.1166, 0.3709, 0.086], ["N", "8f", 0.1956, 0.3483, 0.6513]], "relaxed_in": "r²SCAN+rVV10", "starting_structure": "a measured one from the Crystallography Open Database"}, "ground_state": {"method": "r²SCAN+rVV10", "program": "dft", "energy_above_hull_meV_per_atom": 60, "magnetic_order": "none"}, "notes_on_the_results": {"notes": ["By Löwdin's projections, N1's p orbital along the axis of Vzz holds 1.67 electrons, and the two across it 1.22 each on average; N2's p orbital along the axis of Vzz holds 1.70 electrons, and the two across it 1.29 each on average. These counts move charge from anions to cations, so they compare only between sites with like neighbours, and to about 0.03 electron. In our tests such counts followed large changes of a gradient, but not always those of about 10%.", "Where the asymmetry is near 1, Vzz's sign and axis say little.", "The remaining notes are on the crystal's structure and ground state.", "Its volume ends 7% smaller and its cell's a ends 7% shorter than in the measured structure from which it began. The calculation leaves out thermal and zero-point expansion."]}, "run_times": {"this_property": ["r²SCAN+rVV10 single point with electric field gradients (52 atoms, 100 k-points): 16 s on 16 vCPUs (AMD EPYC).", "r²SCAN+rVV10 single point (52 atoms, 100 k-points): 20 s on 16 vCPUs (AMD EPYC).", "Together these used 9.6 vCPU-minutes."]}}